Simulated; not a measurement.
{"material": "Zr₃In on GaAs(110)", "family": "metallic compounds on III–V and II–VI semiconductors", "design": {"semiconductor": "GaAs", "face": "(110)", "contact": "Zr3In"}, "name": "Zr₃In on GaAs(110)", "semiconductor": "GaAs", "semiconductor_face": "(110)", "contact": "Zr3In", "contact_structure": "relaxed from COD 1539279", "contact_space_group": "Pm-3m", "spin": "none, so any magnetic order is left out", "terminating_element": null, "segregated_element": null, "method": "Periodic cells of alternating semiconductor and contact, each with two interfaces and its own orientation of the contact, which takes the strain. The learned potential PET-MAD chose each cell's endings and arrangement. Our DFT code then relaxed all but the semiconductor's middle in r²SCAN (PAW, 480 eV). A barrier joins r²SCAN's Fermi level to the bulk's HSE06 band edges through the electrostatic potential in that middle, with spin–orbit coupling in the valence edge. It and the interface energy are means of the cell's two interfaces. The interface energy is against the bulk semiconductor and the strained contact, whose strain energy is the learned potential's, at the chemical potentials given, which are in the middle of any range that is left free, and against the pure element for any added atoms. That with no reservoir has each cell at the potentials that favour it least, of those that the two crystals allow. A relaxation has settled once its forces are under 0.12 eV/Å and the next step promises under 0.03 eV, or once they are under 0.35 eV/Å and two steps have gained under 0.03 eV.", "check_against_measurements": {"summary": "This method failed its comparison with measurements on such contacts. Against 47 published barriers of cleanly laid contacts on III–V crystals, nearly all pure metals and two on an antimony-covered face, it was 0.30 eV off (root mean square), and 0.19 eV too low on average. The difference between two contacts on one crystal was 0.22 eV off, which is worse than the 0.17 eV of predicting none, though the difference between two semiconductors under one metal did beat that. These compounds, the ordered alloys and interface energies are unchecked. So these values are this method's, and aren't known to be a real contact's.", "properties": {}}, "notes": ["arsenic's chemical potential is against its layers as r²SCAN relaxed them, which lie much further apart than in grey arsenic", "every interface is clean and at 0 K; the search lets the outer 3 to 4 Å of each crystal mix, which for a reactive metal can take up most or all of the contact, as that may be only 11 Å thick", "the search is short and can miss the lowest arrangement, and the barriers have no image lowering or band bending", "the k-mesh is shifted to leave out the zone's centre, so states at a band's very edge aren't sampled; a negative barrier means that the Fermi level lies in the band, and its size is rough", "VASP supplied the band edges' small steps from the k-mesh to the true extrema, and the spin–orbit shift"], "caution": "Some of these results are doubtful; see the notes after them.", "electron_barrier_eV": 0.56, "hole_barrier_eV": 0.66, "hse06_band_gap_eV": 1.23, "interface_energy_J_per_m2": -0.26, "interface_energy_with_no_reservoir_J_per_m2": 0.01, "values_are": "means over the cells", "cells_without_a_result": 0, "barrier_standard_error_eV": 0.1, "barrier_standard_error_is": "from these cells' scatter", "chemical_potentials_against_the_elements_eV": {"Ga": -0.45, "As": -0.45, "Zr": -0.2, "In": -0.61}, "cells": [{"contact_face": "(110)", "contact_strains_percent": [3.7, 3.7], "area_angstrom2": 90.9, "formula": "As57Ga52In12Zr41", "electron_barrier_eV": 0.66, "hole_barrier_eV": 0.56, "interface_energy_J_per_m2": -0.34, "k_mesh": [4, 2, 1], "largest_force_eV_per_angstrom": 0.096, "relaxation_settled": true, "thickest_mixed_layer_angstrom": 3.9, "contact_atoms": 53, "contact_atoms_over_3.6_angstrom_from_the_semiconductors": 19, "structure_from_the_learned_potential": {"lattice_angstrom": [[8.019, 0.0, 0.0], [0.0, 11.341, 0.0], [-1.207, 2.913, 40.431]], "species": ["Zr", "Zr", "Zr", "Zr", "Zr", "As", "In", "Zr", "In", "In", "Zr", "Zr", "As", "Ga", "Zr", "Ga", "As", "Zr", "Zr", "Zr", "Zr", "Zr", "Ga", "As", "As", "Ga", "As", "As", "As", "Ga", "Ga", "As", "As", "Ga", "Ga", "Ga", "Ga", "Ga", "Ga", "As", "As", "As", "As", "Ga", "As", "Ga", "As", "Ga", "As", "Ga", "As", "Ga", "As", "Ga", "As", "Ga", "As", "Ga", "As", "Ga", "As", "Ga", "As", "Ga", "As", "Ga", "As", "Ga", "As", "Ga", "As", "Ga", "As", "Ga", "As", "Ga", "As", "Ga", "As", "Ga", "As", "Ga", "As", "Ga", "As", "Ga", "As", "Ga", "As", "Ga", "As", "Ga", "As", "Ga", "As", "Ga", "As", "Ga", "As", "As", "As", "As", "As", "Ga", "Ga", "Ga", "Ga", "Ga", "Ga", "Ga", "Ga", "As", "As", "As", "As", "Ga", "Ga", "Ga", "As", "Zr", "Zr", "As", "As", "As", "Zr", "As", "Zr", "Zr", "Zr", "As", "Ga", "Zr", "As", "Zr", "In", "Zr", "In", "In", "Zr", "Zr", "Zr", "Zr", "Zr", "Zr", "In", "In", "In", "Zr", "Zr", "Zr", "Zr", "Zr", "Zr", "Zr", "Zr", "Zr", "In", "In", "In", "Zr", "Zr", "Zr"], "cartesian_positions_angstrom": [[4.979, 2.019, -17.419], [2.372, 11.464, -17.108], [7.556, 3.693, -17.114], [2.254, 5.659, -16.846], [4.901, 7.482, -16.827], [6.754, 9.38, -16.234], [4.343, 1.297, -14.811], [1.302, 8.378, -15.519], [7.306, 6.022, -15.4], [1.967, 2.936, -15.561], [7.482, 0.554, -15.338], [4.696, 4.343, -15.145], [1.91, 10.827, -14.608], [7.414, 3.302, -14.264], [4.518, 9.746, -14.475], [3.66, 7.021, -14.446], [8.165, 7.256, -13.245], [1.839, 5.131, -13.37], [2.023, 1.586, -12.689], [5.867, 1.69, -12.394], [1.734, 9.28, -12.408], [6.222, 5.359, -12.494], [6.094, 8.614, -12.421], [7.647, 10.927, -12.329], [3.96, 3.816, -12.232], [0.077, 3.451, -11.796], [3.921, 10.825, -11.999], [2.009, 7.224, -10.314], [6.001, 7.113, -10.266], [0.103, 5.612, -10.227], [3.933, 5.636, -10.23], [2.01, 1.495, -9.934], [5.989, 1.513, -9.748], [-0.024, 11.5, -9.849], [4.011, 11.446, -9.642], [2.01, 8.372, -8.095], [6.039, 8.439, -8.058], [1.987, 2.919, -7.98], [6.019, 2.999, -7.899], [0.026, 9.832, -8.056], [0.015, 4.365, -8.061], [3.985, 4.344, -8.08], [4.006, 9.782, -7.931], [0.0, 0.0, -6.015], [6.015, 7.088, -6.015], [0.0, 5.671, -6.015], [6.015, 1.418, -6.015], [4.01, 0.0, -6.015], [2.005, 7.088, -6.015], [4.01, 5.671, -6.015], [2.005, 1.418, -6.015], [2.005, 2.835, -4.01], [0.0, 9.924, -4.01], [2.005, 8.506, -4.01], [0.0, 4.253, -4.01], [6.015, 2.835, -4.01], [4.01, 9.924, -4.01], [6.015, 8.506, -4.01], [4.01, 4.253, -4.01], [4.01, 5.671, -2.005], [2.005, 1.418, -2.005], [4.01, 11.341, -2.005], [2.005, 7.088, -2.005], [8.019, 5.671, -2.005], [6.015, 1.418, -2.005], [8.019, 11.341, -2.005], [6.015, 7.088, -2.005], [6.015, 8.506, 0.0], [4.01, 4.253, 0.0], [6.015, 2.835, 0.0], [4.01, 9.924, 0.0], [2.005, 8.506, 0.0], [0.0, 4.253, 0.0], [2.005, 2.835, 0.0], [0.0, 9.924, 0.0], [0.0, 0.0, 2.005], [6.015, 7.088, 2.005], [0.0, 5.671, 2.005], [6.015, 1.418, 2.005], [4.01, 0.0, 2.005], [2.005, 7.088, 2.005], [4.01, 5.671, 2.005], [2.005, 1.418, 2.005], [2.005, 2.835, 4.01], [0.0, 9.924, 4.01], [2.005, 8.506, 4.01], [0.0, 4.253, 4.01], [6.015, 2.835, 4.01], [4.01, 9.924, 4.01], [6.015, 8.506, 4.01], [4.01, 4.253, 4.01], [4.01, 5.671, 6.015], [2.005, 1.418, 6.015], [4.01, 0.0, 6.015], [2.005, 7.088, 6.015], [0.0, 5.671, 6.015], [6.015, 1.418, 6.015], [0.0, 0.0, 6.015], [6.015, 7.088, 6.015], [0.014, 4.214, 7.925], [3.974, 4.262, 7.989], [8.011, 9.918, 8.025], [4.033, 9.914, 8.053], [5.987, 2.863, 8.023], [2.002, 2.765, 8.016], [2.02, 8.495, 8.084], [6.036, 8.454, 8.107], [0.078, 5.38, 10.015], [4.013, 11.399, 10.016], [-0.014, 11.32, 10.044], [4.095, 5.507, 10.094], [1.949, 1.469, 10.062], [5.972, 1.586, 10.174], [2.071, 7.141, 10.223], [6.052, 7.07, 10.273], [0.835, 3.386, 11.452], [4.845, 3.547, 11.489], [7.274, 9.756, 11.853], [4.721, 10.12, 12.032], [8.036, 6.989, 12.306], [3.769, 7.486, 12.525], [1.968, 5.282, 13.024], [6.815, 4.332, 13.225], [3.475, 2.148, 13.236], [6.081, 1.443, 13.227], [0.49, 11.605, 13.402], [3.047, 10.755, 14.007], [4.196, 4.689, 14.266], [1.085, 2.872, 14.214], [1.652, 8.376, 14.162], [6.117, 6.8, 14.394], [7.23, 9.391, 14.778], [5.422, 11.31, 15.357], [1.092, 6.02, 15.548], [3.94, 7.765, 15.786], [3.908, 2.123, 15.971], [6.619, 3.889, 15.962], [1.259, 0.412, 16.152], [1.264, 8.83, 17.124], [3.913, 4.984, 17.329], [6.571, 6.927, 17.258], [1.249, 3.186, 17.395], [6.628, 1.154, 17.494], [3.894, 10.589, 17.408], [1.176, 6.022, 18.707], [3.978, 2.059, 19.005], [6.592, 9.718, 18.922], [3.846, 7.838, 18.8], [6.61, 4.017, 18.898], [1.222, 0.241, 19.056], [1.254, 3.093, 20.407], [3.959, 10.602, 20.5], [6.494, 6.925, 20.347], [3.874, 5.006, 20.25], [6.662, 1.151, 20.715], [1.186, 8.796, 20.396], [6.56, 4.008, 21.916], [1.298, 0.168, 22.088], [3.783, 7.804, 21.968], [1.125, 5.96, 21.798], [3.968, 2.024, 22.172], [6.6, 9.706, 22.149]]}, "structure_relaxed_in_r2scan": {"lattice_angstrom": [[8.019, 0.0, 0.0], [0.0, 11.341, 0.0], [-1.208, 2.912, 40.441]], "species": ["Zr", "Zr", "Zr", "Zr", "Zr", "As", "In", "Zr", "In", "In", "Zr", "Zr", "As", "Ga", "Zr", "Ga", "As", "Zr", "Zr", "Zr", "Zr", "Zr", "Ga", "As", "As", "Ga", "As", "As", "As", "Ga", "Ga", "As", "As", "Ga", "Ga", "Ga", "Ga", "Ga", "Ga", "As", "As", "As", "As", "Ga", "As", "Ga", "As", "Ga", "As", "Ga", "As", "Ga", "As", "Ga", "As", "Ga", "As", "Ga", "As", "Ga", "As", "Ga", "As", "Ga", "As", "Ga", "As", "Ga", "As", "Ga", "As", "Ga", "As", "Ga", "As", "Ga", "As", "Ga", "As", "Ga", "As", "Ga", "As", "Ga", "As", "Ga", "As", "Ga", "As", "Ga", "As", "Ga", "As", "Ga", "As", "Ga", "As", "Ga", "As", "As", "As", "As", "As", "Ga", "Ga", "Ga", "Ga", "Ga", "Ga", "Ga", "Ga", "As", "As", "As", "As", "Ga", "Ga", "Ga", "As", "Zr", "Zr", "As", "As", "As", "Zr", "As", "Zr", "Zr", "Zr", "As", "Ga", "Zr", "As", "Zr", "In", "Zr", "In", "In", "Zr", "Zr", "Zr", "Zr", "Zr", "Zr", "In", "In", "In", "Zr", "Zr", "Zr", "Zr", "Zr", "Zr", "Zr", "Zr", "Zr", "In", "In", "In", "Zr", "Zr", "Zr"], "cartesian_positions_angstrom": [[4.926, 2.068, -17.418], [2.334, 11.441, -17.103], [7.55, 3.671, -17.14], [2.296, 5.674, -16.818], [4.97, 7.477, -16.827], [6.783, 9.404, -16.23], [4.335, 1.252, -14.82], [1.334, 8.385, -15.484], [7.371, 5.996, -15.415], [1.983, 2.916, -15.546], [7.489, 0.584, -15.288], [4.724, 4.312, -15.157], [1.915, 10.852, -14.572], [7.446, 3.305, -14.259], [4.541, 9.712, -14.505], [3.663, 6.973, -14.495], [8.153, 7.3, -13.242], [1.825, 5.173, -13.355], [1.948, 1.595, -12.666], [5.894, 1.73, -12.423], [1.71, 9.304, -12.349], [6.179, 5.394, -12.552], [6.07, 8.584, -12.413], [7.609, 10.874, -12.28], [3.942, 3.784, -12.264], [0.045, 3.488, -11.785], [3.911, 10.891, -12.064], [2.019, 7.229, -10.311], [6.015, 7.108, -10.247], [0.098, 5.624, -10.232], [3.949, 5.633, -10.234], [2.007, 1.478, -9.919], [5.962, 1.505, -9.747], [-0.046, 11.508, -9.827], [4.003, 11.416, -9.672], [2.008, 8.378, -8.091], [6.034, 8.445, -8.042], [1.978, 2.914, -7.987], [6.009, 2.999, -7.911], [0.021, 9.839, -8.038], [0.01, 4.364, -8.064], [3.975, 4.348, -8.078], [4.002, 9.779, -7.927], [0.0, 0.0, -6.015], [6.015, 7.088, -6.015], [0.0, 5.671, -6.015], [6.015, 1.418, -6.015], [4.01, 0.0, -6.015], [2.005, 7.088, -6.015], [4.01, 5.671, -6.015], [2.005, 1.418, -6.015], [2.005, 2.835, -4.01], [0.0, 9.924, -4.01], [2.005, 8.506, -4.01], [0.0, 4.253, -4.01], [6.015, 2.835, -4.01], [4.01, 9.924, -4.01], [6.015, 8.506, -4.01], [4.01, 4.253, -4.01], [4.01, 5.671, -2.005], [2.005, 1.418, -2.005], [4.01, 11.341, -2.005], [2.005, 7.088, -2.005], [8.019, 5.671, -2.005], [6.015, 1.418, -2.005], [8.019, 11.341, -2.005], [6.015, 7.088, -2.005], [6.015, 8.506, 0.0], [4.01, 4.253, 0.0], [6.015, 2.835, 0.0], [4.01, 9.924, 0.0], [2.005, 8.506, 0.0], [0.0, 4.253, 0.0], [2.005, 2.835, 0.0], [0.0, 9.924, 0.0], [0.0, 0.0, 2.005], [6.015, 7.088, 2.005], [0.0, 5.671, 2.005], [6.015, 1.418, 2.005], [4.01, 0.0, 2.005], [2.005, 7.088, 2.005], [4.01, 5.671, 2.005], [2.005, 1.418, 2.005], [2.005, 2.835, 4.01], [0.0, 9.924, 4.01], [2.005, 8.506, 4.01], [0.0, 4.253, 4.01], [6.015, 2.835, 4.01], [4.01, 9.924, 4.01], [6.015, 8.506, 4.01], [4.01, 4.253, 4.01], [4.01, 5.671, 6.015], [2.005, 1.418, 6.015], [4.01, 0.0, 6.015], [2.005, 7.088, 6.015], [0.0, 5.671, 6.015], [6.015, 1.418, 6.015], [0.0, 0.0, 6.015], [6.015, 7.088, 6.015], [0.008, 4.205, 7.914], [3.971, 4.247, 7.971], [8.02, 9.909, 8.026], [4.045, 9.913, 8.047], [5.986, 2.855, 8.019], [1.996, 2.77, 8.008], [2.034, 8.484, 8.096], [6.042, 8.442, 8.116], [0.087, 5.337, 10.024], [4.017, 11.418, 10.01], [-0.015, 11.309, 10.078], [4.099, 5.502, 10.064], [1.957, 1.46, 10.037], [5.97, 1.616, 10.191], [2.081, 7.095, 10.217], [6.075, 7.05, 10.245], [0.84, 3.344, 11.467], [4.804, 3.543, 11.479], [7.233, 9.724, 11.866], [4.701, 10.096, 12.009], [8.026, 6.976, 12.329], [3.741, 7.508, 12.542], [1.934, 5.299, 13.061], [6.756, 4.344, 13.148], [3.446, 2.187, 13.226], [6.042, 1.504, 13.297], [0.45, 11.6, 13.371], [3.037, 10.806, 13.994], [4.14, 4.707, 14.312], [1.043, 2.873, 14.189], [1.653, 8.397, 14.117], [6.097, 6.798, 14.39], [7.242, 9.376, 14.797], [5.397, 11.301, 15.368], [1.17, 6.054, 15.608], [3.95, 7.821, 15.786], [3.904, 2.147, 16.006], [6.646, 3.932, 15.922], [1.22, 0.436, 16.126], [1.258, 8.865, 17.107], [3.903, 4.989, 17.364], [6.604, 6.929, 17.282], [1.271, 3.256, 17.366], [6.607, 1.215, 17.48], [3.864, 10.627, 17.447], [1.193, 6.042, 18.742], [3.959, 2.11, 19.05], [6.593, 9.726, 18.892], [3.84, 7.859, 18.832], [6.641, 4.055, 18.904], [1.225, 0.306, 19.062], [1.272, 3.15, 20.437], [3.976, 10.618, 20.518], [6.495, 6.941, 20.353], [3.875, 5.047, 20.297], [6.667, 1.125, 20.712], [1.214, 8.829, 20.363], [6.525, 3.949, 21.966], [1.301, 0.173, 22.124], [3.78, 7.816, 21.988], [1.093, 5.97, 21.813], [3.978, 2.04, 22.169], [6.633, 9.702, 22.108]]}}, {"contact_face": "(100)", "contact_strains_percent": [0.4, -5.3], "area_angstrom2": 113.7, "formula": "As67Ga65In18Zr67", "electron_barrier_eV": 0.46, "hole_barrier_eV": 0.76, "interface_energy_J_per_m2": -0.17, "depth_of_the_deepest_atom_whose_bonding_differs_from_the_bulks_angstrom": 3.6, "k_mesh": [4, 2, 1], "largest_force_eV_per_angstrom": 0.111, "relaxation_settled": true, "thickest_mixed_layer_angstrom": 3.7, "contact_atoms": 85, "contact_atoms_over_3.6_angstrom_from_the_semiconductors": 48, "structure_from_the_learned_potential": {"lattice_angstrom": [[-8.019, 5.671, 0.0], [-4.01, -11.341, 0.0], [-1.842, -4.335, 42.637]], "species": ["In", "Zr", "In", "In", "In", "In", "Zr", "Zr", "In", "Zr", "Zr", "Zr", "Ga", "Zr", "Zr", "Zr", "As", "Zr", "As", "As", "Zr", "Zr", "Zr", "As", "Ga", "Zr", "Zr", "Ga", "As", "Ga", "As", "As", "Ga", "Zr", "As", "Zr", "As", "As", "As", "Ga", "As", "Ga", "Ga", "Ga", "Ga", "Ga", "Ga", "Ga", "Ga", "Ga", "As", "As", "As", "As", "As", "Ga", "As", "Ga", "As", "Ga", "As", "Ga", "As", "Ga", "As", "Ga", "As", "Ga", "As", "Ga", "As", "Ga", "As", "Ga", "As", "Ga", "As", "Ga", "As", "Ga", "As", "Ga", "As", "Ga", "As", "Ga", "As", "Ga", "As", "Ga", "As", "Ga", "As", "Ga", "As", "Ga", "As", "Ga", "As", "Ga", "As", "Ga", "As", "Ga", "As", "Ga", "As", "Ga", "As", "Ga", "As", "Ga", "As", "Ga", "As", "Ga", "As", "Ga", "As", "Ga", "As", "Ga", "As", "Ga", "As", "As", "As", "As", "As", "Ga", "As", "Ga", "Ga", "Ga", "Ga", "Ga", "Ga", "Ga", "Ga", "As", "As", "As", "Ga", "As", "As", "Zr", "Zr", "Zr", "As", "Ga", "Ga", "As", "As", "As", "As", "Ga", "Ga", "Zr", "Zr", "Zr", "Zr", "Zr", "Zr", "Zr", "Zr", "Zr", "Zr", "Zr", "Ga", "In", "In", "In", "Zr", "In", "Zr", "Zr", "Zr", "Zr", "In", "In", "Zr", "Zr", "Zr", "Zr", "Zr", "Zr", "Zr", "Zr", "Zr", "Zr", "Zr", "Zr", "Zr", "In", "In", "In", "In", "In", "In", "Zr", "Zr", "Zr", "Zr", "Zr", "Zr", "Zr", "Zr", "Zr", "Zr", "Zr", "Zr", "Zr", "Zr", "Zr", "Zr", "Zr", "Zr"], "cartesian_positions_angstrom": [[-9.393, 0.509, -16.89], [-8.492, 3.333, -16.734], [-5.129, 2.589, -16.797], [-5.243, -6.9, -16.758], [-11.354, -5.213, -16.637], [-7.111, -3.042, -16.64], [-8.263, -5.851, -16.624], [-2.231, 1.6, -16.601], [-3.43, -1.188, -16.608], [-6.446, -0.146, -16.498], [-10.251, -2.247, -16.256], [-4.159, -4.121, -16.387], [-6.446, -4.811, -14.388], [-6.723, 3.488, -14.414], [-4.291, 0.766, -14.255], [-7.559, -7.565, -14.258], [-9.492, -5.391, -14.255], [-1.628, -0.962, -14.099], [-5.638, -9.601, -13.976], [-6.871, 0.746, -13.943], [-9.478, 0.462, -13.976], [-5.818, -2.025, -13.802], [-4.495, -6.99, -13.765], [-3.998, -4.187, -13.691], [-9.913, -2.214, -13.449], [-11.396, -4.424, -12.485], [-8.095, -4.173, -12.157], [-1.927, -2.969, -12.181], [-7.828, -1.416, -12.073], [-5.217, 2.735, -12.175], [-3.707, -1.015, -12.191], [-7.733, 4.141, -11.986], [-7.108, -6.883, -11.692], [-2.59, 1.66, -11.41], [-4.616, -7.786, -11.213], [-10.086, -1.637, -10.627], [-5.997, -3.955, -10.167], [-1.922, -4.321, -10.104], [-9.997, -4.345, -10.068], [-7.681, 0.161, -10.099], [-5.639, 1.529, -10.027], [-0.503, 0.083, -10.085], [-4.219, -5.553, -9.876], [-7.831, -5.59, -9.706], [-3.666, -0.066, -9.714], [-6.08, -8.844, -8.389], [-1.942, -2.891, -8.008], [-6.061, -2.847, -8.021], [-5.998, 2.926, -8.017], [-10.068, -2.832, -7.985], [-8.015, -1.356, -8.114], [-8.053, 4.307, -8.094], [-4.113, -7.14, -7.984], [-3.99, -1.544, -7.912], [-7.926, -7.142, -7.916], [-4.01, 0.0, -6.015], [-6.015, -4.253, -6.015], [-8.019, -5.671, -6.015], [-6.015, 1.418, -6.015], [-4.01, -11.341, -6.015], [-2.005, -4.253, -6.015], [-4.01, -5.671, -6.015], [-2.005, 1.418, -6.015], [-8.019, 0.0, -6.015], [-10.024, -4.253, -6.015], [-6.015, -8.506, -4.01], [-4.01, -1.418, -4.01], [-6.015, -2.835, -4.01], [-8.019, -7.088, -4.01], [-10.024, -2.835, -4.01], [-8.019, 4.253, -4.01], [-2.005, -2.835, -4.01], [-4.01, -7.088, -4.01], [-6.015, 2.835, -4.01], [-8.019, -1.418, -4.01], [-4.01, -5.671, -2.005], [-2.005, 1.418, -2.005], [-4.01, 0.0, -2.005], [-6.015, -4.253, -2.005], [-8.019, 0.0, -2.005], [-10.024, -4.253, -2.005], [0.0, 0.0, -2.005], [-2.005, -4.253, -2.005], [-8.019, -5.671, -2.005], [-6.015, 1.418, -2.005], [-2.005, -2.835, 0.0], [-4.01, -7.088, 0.0], [-6.015, -8.506, 0.0], [-4.01, -1.418, 0.0], [-6.015, 2.835, 0.0], [-8.019, -1.418, 0.0], [-10.024, -2.835, 0.0], [-8.019, 4.253, 0.0], [-6.015, -2.835, 0.0], [-8.019, -7.088, 0.0], [0.0, 0.0, 2.005], [-2.005, -4.253, 2.005], [-4.01, -5.671, 2.005], [-6.015, -9.924, 2.005], [-8.019, -5.671, 2.005], [-6.015, 1.418, 2.005], [-8.019, 0.0, 2.005], [-10.024, -4.253, 2.005], [-4.01, 0.0, 2.005], [-6.015, -4.253, 2.005], [-10.024, -2.835, 4.01], [-8.019, 4.253, 4.01], [-2.005, -2.835, 4.01], [-4.01, -7.088, 4.01], [-6.015, -2.835, 4.01], [-8.019, -7.088, 4.01], [-6.015, 2.835, 4.01], [-8.019, -1.418, 4.01], [-6.015, -8.506, 4.01], [-4.01, -1.418, 4.01], [-8.019, 0.0, 6.015], [-10.024, -4.253, 6.015], [0.0, 0.0, 6.015], [-2.005, -4.253, 6.015], [-4.01, 0.0, 6.015], [-6.015, -4.253, 6.015], [-8.019, -5.671, 6.015], [-6.015, 1.418, 6.015], [-4.01, -5.671, 6.015], [-2.005, 1.418, 6.015], [-8.061, -1.464, 7.945], [-3.996, -7.107, 7.986], [-8.053, -7.147, 8.006], [-3.957, -1.407, 8.063], [-6.01, -2.768, 7.944], [-8.025, 4.307, 8.129], [-6.002, -8.492, 7.981], [-1.967, -2.827, 8.006], [-10.023, -2.881, 8.034], [-6.086, 2.821, 8.044], [-4.191, -5.739, 10.004], [-8.062, -0.219, 10.023], [-3.897, 0.103, 10.02], [-8.049, -5.933, 10.082], [-6.074, 1.222, 9.948], [-5.948, -4.039, 9.979], [-1.959, 1.625, 10.066], [-8.016, 5.767, 10.162], [-2.124, -4.109, 10.182], [-9.966, -4.137, 10.197], [-4.121, -3.015, 11.848], [-10.178, -0.73, 11.933], [-7.607, -4.36, 12.193], [-7.486, -1.499, 12.338], [-6.048, -8.628, 12.352], [-6.424, 1.3, 12.352], [-8.612, -7.236, 12.43], [-4.964, -5.706, 12.544], [-3.628, -0.324, 12.503], [-8.039, 4.885, 12.509], [-9.343, 1.989, 12.559], [-10.695, -3.562, 12.551], [-5.477, -1.195, 14.28], [-4.171, 1.861, 14.231], [-7.115, 3.088, 14.309], [-1.069, 0.941, 14.299], [-2.188, -1.797, 14.347], [-3.969, -7.613, 14.334], [-9.945, -5.551, 14.371], [-8.233, 0.252, 14.389], [-3.256, -4.622, 14.466], [-6.881, -6.511, 14.47], [-8.892, -2.683, 14.503], [-6.122, -3.804, 14.858], [-3.154, 0.061, 16.611], [-5.063, 3.83, 16.626], [-11.078, -3.717, 16.678], [-6.124, 1.023, 16.661], [-9.144, 2.016, 16.701], [-6.089, -8.493, 16.687], [-8.108, 4.825, 16.714], [-4.167, -2.765, 16.779], [-10.106, -0.85, 16.78], [-5.057, -5.676, 16.809], [-7.133, -1.756, 16.824], [-8.072, -4.668, 16.814], [-2.1, -1.805, 19.006], [-8.115, 0.121, 19.082], [-6.106, -3.699, 19.111], [-4.08, -7.525, 19.079], [-10.112, -5.601, 19.018], [-4.101, 1.95, 19.0], [-7.093, 2.917, 19.007], [-5.104, -0.847, 19.045], [-3.105, -4.646, 19.06], [-9.106, -2.749, 19.067], [-7.099, -6.567, 19.009], [-1.091, 1.01, 19.035], [-9.103, 1.972, 21.364], [-7.098, -1.787, 21.368], [-5.115, -5.596, 21.343], [-11.123, -3.728, 21.364], [-5.091, 3.864, 21.327], [-3.076, 0.063, 21.336], [-8.094, 4.777, 21.324], [-6.089, 1.046, 21.348], [-4.082, -2.763, 21.344], [-10.126, -0.872, 21.367], [-8.117, -4.633, 21.331], [-6.104, -8.437, 21.313], [-2.023, -1.882, 23.734], [-8.099, 0.105, 23.655], [-6.106, -3.684, 23.642], [-4.206, -7.476, 23.659], [-10.119, -5.654, 23.657], [-4.047, 2.044, 23.63], [-7.077, 2.927, 23.784], [-5.024, -0.82, 23.618], [-3.135, -4.661, 23.66], [-9.13, -2.771, 23.637], [-7.108, -6.49, 23.658], [-1.127, 0.951, 23.622]]}, "structure_relaxed_in_r2scan": {"lattice_angstrom": [[-8.019, 5.671, 0.0], [-4.01, -11.341, 0.0], [-1.809, -4.34, 42.632]], "species": ["In", "Zr", "In", "In", "In", "In", "Zr", "Zr", "In", "Zr", "Zr", "Zr", "Ga", "Zr", "Zr", "Zr", "As", "Zr", "As", "As", "Zr", "Zr", "Zr", "As", "Ga", "Zr", "Zr", "Ga", "As", "Ga", "As", "As", "Ga", "Zr", "As", "Zr", "As", "As", "As", "Ga", "As", "Ga", "Ga", "Ga", "Ga", "Ga", "Ga", "Ga", "Ga", "Ga", "As", "As", "As", "As", "As", "Ga", "As", "Ga", "As", "Ga", "As", "Ga", "As", "Ga", "As", "Ga", "As", "Ga", "As", "Ga", "As", "Ga", "As", "Ga", "As", "Ga", "As", "Ga", "As", "Ga", "As", "Ga", "As", "Ga", "As", "Ga", "As", "Ga", "As", "Ga", "As", "Ga", "As", "Ga", "As", "Ga", "As", "Ga", "As", "Ga", "As", "Ga", "As", "Ga", "As", "Ga", "As", "Ga", "As", "Ga", "As", "Ga", "As", "Ga", "As", "Ga", "As", "Ga", "As", "Ga", "As", "Ga", "As", "Ga", "As", "As", "As", "As", "As", "Ga", "As", "Ga", "Ga", "Ga", "Ga", "Ga", "Ga", "Ga", "Ga", "As", "As", "As", "Ga", "As", "As", "Zr", "Zr", "Zr", "As", "Ga", "Ga", "As", "As", "As", "As", "Ga", "Ga", "Zr", "Zr", "Zr", "Zr", "Zr", "Zr", "Zr", "Zr", "Zr", "Zr", "Zr", "Ga", "In", "In", "In", "Zr", "In", "Zr", "Zr", "Zr", "Zr", "In", "In", "Zr", "Zr", "Zr", "Zr", "Zr", "Zr", "Zr", "Zr", "Zr", "Zr", "Zr", "Zr", "Zr", "In", "In", "In", "In", "In", "In", "Zr", "Zr", "Zr", "Zr", "Zr", "Zr", "Zr", "Zr", "Zr", "Zr", "Zr", "Zr", "Zr", "Zr", "Zr", "Zr", "Zr", "Zr"], "cartesian_positions_angstrom": [[-9.409, 0.52, -16.891], [-8.516, 3.341, -16.725], [-5.17, 2.575, -16.763], [-5.295, -6.907, -16.735], [-11.399, -5.188, -16.614], [-7.166, -3.036, -16.642], [-8.309, -5.834, -16.584], [-2.272, 1.594, -16.565], [-3.455, -1.208, -16.598], [-6.468, -0.153, -16.494], [-10.331, -2.217, -16.321], [-4.18, -4.133, -16.371], [-6.424, -4.796, -14.48], [-6.719, 3.546, -14.405], [-4.309, 0.782, -14.247], [-7.566, -7.561, -14.27], [-9.502, -5.377, -14.168], [-1.643, -0.96, -14.075], [-5.657, -9.577, -13.945], [-6.898, 0.764, -13.955], [-9.507, 0.494, -13.981], [-5.802, -2.025, -13.822], [-4.53, -6.959, -13.74], [-4.058, -4.186, -13.677], [-9.946, -2.24, -13.542], [-11.43, -4.378, -12.433], [-8.039, -4.15, -12.187], [-1.812, -2.959, -12.164], [-7.84, -1.38, -12.122], [-5.227, 2.728, -12.165], [-3.716, -0.999, -12.228], [-7.714, 4.191, -11.975], [-7.13, -6.876, -11.726], [-2.62, 1.657, -11.372], [-4.649, -7.79, -11.216], [-10.115, -1.646, -10.754], [-5.991, -3.965, -10.156], [-1.89, -4.33, -10.104], [-9.972, -4.3, -10.044], [-7.668, 0.132, -10.115], [-5.607, 1.511, -10.027], [-0.532, 0.111, -10.067], [-4.213, -5.573, -9.87], [-7.843, -5.606, -9.731], [-3.636, -0.142, -9.735], [-6.057, -8.847, -8.393], [-1.923, -2.902, -8.02], [-6.058, -2.859, -8.024], [-5.974, 2.92, -8.034], [-10.041, -2.822, -7.986], [-7.998, -1.355, -8.097], [-8.034, 4.31, -8.099], [-4.097, -7.147, -7.965], [-3.986, -1.569, -7.893], [-7.913, -7.148, -7.91], [-4.01, 0.0, -6.015], [-6.015, -4.253, -6.015], [-8.019, -5.671, -6.015], [-6.015, 1.418, -6.015], [-4.01, -11.341, -6.015], [-2.005, -4.253, -6.015], [-4.01, -5.671, -6.015], [-2.005, 1.418, -6.015], [-8.019, 0.0, -6.015], [-10.024, -4.253, -6.015], [-6.015, -8.506, -4.01], [-4.01, -1.418, -4.01], [-6.015, -2.835, -4.01], [-8.019, -7.088, -4.01], [-10.024, -2.835, -4.01], [-8.019, 4.253, -4.01], [-2.005, -2.835, -4.01], [-4.01, -7.088, -4.01], [-6.015, 2.835, -4.01], [-8.019, -1.418, -4.01], [-4.01, -5.671, -2.005], [-2.005, 1.418, -2.005], [-4.01, 0.0, -2.005], [-6.015, -4.253, -2.005], [-8.019, 0.0, -2.005], [-10.024, -4.253, -2.005], [0.0, 0.0, -2.005], [-2.005, -4.253, -2.005], [-8.019, -5.671, -2.005], [-6.015, 1.418, -2.005], [-2.005, -2.835, 0.0], [-4.01, -7.088, 0.0], [-6.015, -8.506, 0.0], [-4.01, -1.418, 0.0], [-6.015, 2.835, 0.0], [-8.019, -1.418, 0.0], [-10.024, -2.835, 0.0], [-8.019, 4.253, 0.0], [-6.015, -2.835, 0.0], [-8.019, -7.088, 0.0], [0.0, 0.0, 2.005], [-2.005, -4.253, 2.005], [-4.01, -5.671, 2.005], [-6.015, -9.924, 2.005], [-8.019, -5.671, 2.005], [-6.015, 1.418, 2.005], [-8.019, 0.0, 2.005], [-10.024, -4.253, 2.005], [-4.01, 0.0, 2.005], [-6.015, -4.253, 2.005], [-10.024, -2.835, 4.01], [-8.019, 4.253, 4.01], [-2.005, -2.835, 4.01], [-4.01, -7.088, 4.01], [-6.015, -2.835, 4.01], [-8.019, -7.088, 4.01], [-6.015, 2.835, 4.01], [-8.019, -1.418, 4.01], [-6.015, -8.506, 4.01], [-4.01, -1.418, 4.01], [-8.019, 0.0, 6.015], [-10.024, -4.253, 6.015], [0.0, 0.0, 6.015], [-2.005, -4.253, 6.015], [-4.01, 0.0, 6.015], [-6.015, -4.253, 6.015], [-8.019, -5.671, 6.015], [-6.015, 1.418, 6.015], [-4.01, -5.671, 6.015], [-2.005, 1.418, 6.015], [-8.054, -1.464, 7.94], [-3.984, -7.116, 7.966], [-8.052, -7.152, 7.992], [-3.956, -1.385, 8.048], [-5.996, -2.764, 7.954], [-8.026, 4.312, 8.117], [-5.995, -8.488, 7.989], [-1.971, -2.817, 8.006], [-10.019, -2.885, 8.044], [-6.087, 2.813, 8.066], [-4.172, -5.752, 9.997], [-8.068, -0.24, 10.044], [-3.905, 0.125, 10.028], [-8.036, -5.965, 10.089], [-6.097, 1.229, 9.974], [-5.959, -4.101, 9.93], [-1.957, 1.638, 10.078], [-8.014, 5.757, 10.181], [-2.163, -4.024, 10.203], [-9.949, -4.167, 10.174], [-4.183, -2.99, 11.823], [-10.159, -0.669, 11.91], [-7.529, -4.395, 12.214], [-7.482, -1.607, 12.345], [-5.979, -8.578, 12.363], [-6.391, 1.327, 12.384], [-8.634, -7.264, 12.442], [-4.941, -5.678, 12.561], [-3.621, -0.35, 12.492], [-8.022, 4.907, 12.523], [-9.335, 2.044, 12.552], [-10.697, -3.576, 12.496], [-5.483, -1.209, 14.274], [-4.18, 1.842, 14.226], [-7.171, 3.094, 14.351], [-1.047, 0.956, 14.315], [-2.206, -1.75, 14.388], [-3.906, -7.59, 14.328], [-9.938, -5.573, 14.395], [-8.221, 0.248, 14.348], [-3.249, -4.583, 14.47], [-6.828, -6.559, 14.43], [-8.896, -2.688, 14.514], [-6.097, -3.818, 14.799], [-3.182, 0.071, 16.631], [-5.047, 3.812, 16.634], [-11.051, -3.702, 16.682], [-6.17, 1.025, 16.638], [-9.163, 2.004, 16.689], [-6.055, -8.506, 16.664], [-8.102, 4.832, 16.71], [-4.189, -2.765, 16.781], [-10.108, -0.845, 16.768], [-5.061, -5.662, 16.811], [-7.129, -1.78, 16.845], [-8.049, -4.686, 16.779], [-2.134, -1.82, 18.997], [-8.135, 0.127, 19.109], [-6.093, -3.697, 19.152], [-4.071, -7.538, 19.092], [-10.084, -5.604, 18.998], [-4.096, 1.955, 19.017], [-7.104, 2.904, 19.003], [-5.134, -0.829, 19.081], [-3.121, -4.667, 19.094], [-9.102, -2.746, 19.09], [-7.077, -6.579, 19.027], [-1.073, 1.0, 19.052], [-9.114, 1.981, 21.383], [-7.108, -1.786, 21.381], [-5.109, -5.611, 21.356], [-11.114, -3.727, 21.375], [-5.097, 3.856, 21.319], [-3.088, 0.057, 21.34], [-8.092, 4.777, 21.298], [-6.104, 1.041, 21.356], [-4.098, -2.768, 21.354], [-10.12, -0.865, 21.383], [-8.105, -4.645, 21.313], [-6.099, -8.448, 21.31], [-2.044, -1.86, 23.725], [-8.088, 0.099, 23.675], [-6.102, -3.686, 23.612], [-4.219, -7.48, 23.65], [-10.116, -5.658, 23.613], [-4.027, 2.042, 23.59], [-7.06, 2.925, 23.744], [-5.052, -0.82, 23.606], [-3.146, -4.662, 23.656], [-9.103, -2.782, 23.63], [-7.12, -6.489, 23.614], [-1.134, 0.93, 23.587]]}}], "notes_on_the_results": {"notes": ["in cell 1 the two interfaces together are rich in the semiconductor's anions, as the search could choose among a face's endings and add atoms; a real contact with fewer to draw on could have another barrier", "in all of its cells the two crystals have mixed, so the interface isn't abrupt: the barrier there is that of the mixed layer found, and not of the contact's own crystal and face, and the interface energy includes the heat of that reaction, as far as this thin cell and short search let it go", "the search could add or remove atoms at the chemical potentials given, as if from a reservoir, and the interface energy includes what that gained; had the two crystals been their only source, with pure elements left over, the same cells would give 0.01 J/m², or less if those elements reacted in turn", "the calculated gap is 0.2 to 0.4 eV narrower than the measured one"]}, "run_times": ["structure search with the learned potential PET-MAD, 2 runs (162 to 217 atoms): 620 to 796 s each on 16 vCPUs (AMD EPYC).", "r²SCAN relaxation in our DFT code (162 atoms): 237 s on 16 vCPUs (AMD EPYC).", "r²SCAN single point in our DFT code (162 atoms): 186 s on 60 vCPUs (AMD EPYC).", "r²SCAN relaxation in our DFT code (217 atoms): 419 s on 60 vCPUs (Intel Xeon).", "r²SCAN single point in our DFT code (217 atoms): 196 s on 60 vCPUs (AMD EPYC)."]}